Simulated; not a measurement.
{"formula": "Cd4Al6O12Te", "space_group": "I-43m", "property": "surface energy and band edges", "of": {"face": "(3 2 1)", "terminations": ["O, with half a plane of O at 0.10 Å, Al (out of CdAl2Te) at 0.40 Å and Cd at 0.59 Å beneath it as cut", "CdAlTe (out of CdAl2Te), with half a plane of O at 0.29 Å and Al2O3 at 0.66 Å beneath it as cut"]}, "method": {"name": "r²SCAN on a slab, with HSE06 for the band edges that are marked so", "program": "dft", "known_error": "We haven't tested such a face's values against measurement."}, "notes": ["The cut parts groups that share a corner in the crystal, and leaves the bridging O on only one of them. Such a face may bond again in a way that wasn't found, and lie much lower.", "The surface stress is rough: in our test on one face of a metal, it went from 0.8 to 1.9 N/m with the mesh and the thickness.", "The cut isn't flat, but goes round some atoms.", "The cut breaks 4.0 Al–O (1.76 Å), 3.3 Cd–O (2.21 Å) and 1.3 Cd–Te (2.80 Å) bonds per nm², for the two new faces together.", "The slab's two sides differ, so its energy and stress are their means, and any pair of numbers is in the order of the terminations.", "The slab is bare and stoichiometric. A learned potential (PET-OMat) chose its cut and starting positions, from which r²SCAN relaxed it, with its middle held. A reconstruction may have been missed.", "The remaining notes are on the crystal's structure and ground state.", "The gap in r²SCAN is typically 20 to 30% too narrow, by our tests.", "With spin–orbit coupling a gap in r²SCAN is usually too narrow, so it needn't be nearer the real one than the gap without."], "caution": "Some of these results are doubtful; see the notes after them.", "values": {"mean_surface_energy_J_per_m2": 1.35, "ionisation_energy_eV": null, "electron_affinity_eV": null, "mean_tensile_surface_stress_averaged_over_directions_N_per_m": -0.1, "outer_atoms_move_out_from_slab_middle_A": [{"O": -0.04}, {"Te": 0.3, "Al": -0.44, "Cd": -0.31}]}, "structure": {"cell": {"a": 8.977}, "sites": [["Cd", "8c", 0.1799, 0.1799, 0.1799], ["Al", "12d", 0.25, 0.5, 0], ["O", "24g", 0.1436, 0.1436, 0.4207], ["Te", "2a", 0, 0, 0]], "relaxed_in": "r²SCAN", "starting_structure": "a calculated one from the Materials Project", "slab": {"atoms": 184, "thickness_A": 19.2, "surface_cell": {"a": 7.77, "b": 19.56, "gamma": 97.6}}}, "ground_state": {"method": "r²SCAN", "program": "dft", "energy_above_hull_meV_per_atom": 0, "magnetic_order": "none"}, "notes_on_the_results": {"notes": ["Once relaxed, the slab seems to have an electric field inside, which tilts its levels from one face to the other. So its levels are unreliable, and aren't given as values.", "Relaxing moves Cd atoms by up to 1.1 Å, so the values are of a face that has rearranged, and may no longer end as it was cut.", "The slab has no gap, because its faces have states of their own or charge passes between them. Moments or a larger reconstruction could open a gap and lower the energy.", "The values leave out spin–orbit coupling, which takes the crystal's gap from 3.13 to 3.01 eV, and can move both band edges."]}, "run_times": {"this_property": ["The learned potential PET-OMat, first guess at the structure, which DFT may not use (23 atoms): 11 s on 4 vCPUs (AMD EPYC).", "The learned potential PET-OMat, screening and relaxations of candidate slabs, 6 runs: from 81 s (at most 128 atoms, 1 face) to 8.8 min (at most 200 atoms, 1 face) on 16 vCPUs (AMD EPYC), summing to 24 min.", "r²SCAN single point, 19 runs: from 16 s (23 atoms, 66 k-points) to 9.3 min (184 atoms, 21 k-points, cell with vacuum) on 16 vCPUs (AMD EPYC), summing to 49 min.", "r²SCAN single point, 2 runs (23 atoms): 15 s (40 k-points) and 18 s (36 k-points) on 4 vCPUs (AMD EPYC).", "r²SCAN single point, 3 runs (23 atoms): from 13 s (54 k-points) to 2.5 min (539 k-points) on 4 vCPUs (Intel Xeon), summing to 3.4 min.", "r²SCAN single point, 4 runs: from 23 s (69 atoms, 9 k-points, cell with vacuum) to 5.7 min (115 atoms, 21 k-points, cell with vacuum) on 16 vCPUs (AMD EPYC), summing to 11 min.", "r²SCAN relaxation in a fixed cell, 2 runs (115 atoms, cell with vacuum): 90 s (3 k-points, 7 steps) and 6.4 min (10 k-points, 5 steps) on 16 vCPUs (AMD EPYC).", "r²SCAN relaxation in a fixed cell (69 atoms, 4 k-points, cell with vacuum, 14 steps): 2.5 min on 4 vCPUs (AMD EPYC 9R45).", "r²SCAN relaxation in a fixed cell, 2 runs (cell with vacuum): 50 s (115 atoms, 4 k-points, 7 steps) and 17 min (184 atoms, 10 k-points, 9 steps) on 16 vCPUs (AMD EPYC).", "HSE06 single point with band energies (23 atoms, 3×3×3 k-mesh, bands at 1 k-point): 53 s on 16 vCPUs (Intel Xeon).", "r²SCAN single point with band energies (23 atoms, 3×3×3 k-mesh, bands at 1 k-point): 11 s on 4 vCPUs (AMD EPYC).", "r²SCAN single point with band energies (115 atoms, 9 k-points, bands at 16 k-points, cell with vacuum): 1.8 min on 16 vCPUs (AMD EPYC).", "HSE06 single point, 2 runs (cell with vacuum): 1.9 min (69 atoms, 4 k-points) and 16 min (115 atoms, 6 k-points) on 16 vCPUs (AMD EPYC).", "Together these used 35 vCPU-hours.", "These runs were for 7 cuts of its faces together."]}}